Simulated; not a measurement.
{"formula": "HfTaFe", "space_group": "I4mm", "property": "magnetic ordering temperature, exchange couplings and magnons", "method": {"name": "r²SCAN linear response, with a classical Monte Carlo", "program": "The DFT code and UppASD 6.0.2"}, "notes": ["The spins are turned slightly, with all the electrons free to relax, and the energy is mapped on E = −Σ J e·e over pairs of unit vectors, so a positive J favours parallel spins.", "The Curie–Weiss temperature is much rougher than an ordering temperature, and can have the wrong sign where couplings compete.", "A coupling's neighbours are the number of such pairs that an atom of its first site has, on average.", "The values leave out spin–orbit coupling.", "The remaining notes are on the crystal's structure and ground state.", "r²SCAN puts the magnetic metals Cr, Fe and Co too low in energy beside many of their compounds, so one that has been made can seem unstable, most of all where that element is among its competing phases.", "r²SCAN can give a metal moments that are too large, or that the real one lacks, and can choose the wrong order."], "caution": "Some of these results are doubtful; see the notes after them.", "values": {"curie_temperature_K": 422, "mean_field_temperature_K": 557, "curie_weiss_temperature_K": 557, "model_keeps_the_order": true, "magnon_bandwidth_meV": 504, "spin_wave_stiffness_meV_Å2": 982, "exchange_stiffness_pJ_per_m": 6.9, "mean_spins_with_what_they_induce_μB": {"Fe": 0.88}, "chief_couplings": [{"pair": "Fe–Fe", "distance_Å": 3.14, "neighbours": 4, "J_meV": 25.6}, {"pair": "Fe–Fe", "distance_Å": 5.54, "neighbours": 8, "J_meV": -0.6}, {"pair": "Fe–Fe", "distance_Å": 6.27, "neighbours": 4, "J_meV": 6.4}, {"pair": "Fe–Fe", "distance_Å": 7.1, "neighbours": 16, "J_meV": 1.4}]}, "structure": {"cell": {"a": 3.137, "c": 10.151}, "sites": [["Hf", "2a", 0, 0, 0], ["Ta", "2a", 0, 0, 0.304], ["Fe", "2a", 0, 0, 0.6647]], "relaxed_in": "r²SCAN", "starting_structure": "a calculated one from the Alexandria database"}, "ground_state": {"method": "r²SCAN", "program": "dft", "energy_above_hull_meV_per_atom": 96, "magnetic_order": "ferromagnetic"}, "notes_on_the_results": {"notes": ["In this calculation it is a metal. The moments on Hf (0.23 μB) and Ta (0.34 μB) count as induced, and not as spins. Induced moments are by Hirshfeld's partitioning.", "All of one atom's couplings add up to: Fe +144 meV. The model fades them out between 12 and 24 Å, and each sum is of the faded ones, though the chief couplings are given whole.", "In the model this order is stable against every small turn, so no spiral, canting or other order lies lower.", "Moments this small change their size as they turn, which the model leaves out, so the temperatures may be wrong by a factor of two or more.", "The magnons are from linear spin-wave theory without anisotropy. Their stiffness is the geometric mean of three principal values that run from 420 to 1500 meV Å². The higher magnons would be broadened by the electrons' spin flips. The model holds these small moments at a fixed size, so its magnons may be far off.", "The response is on a k-mesh of 1,728 points, with a smearing of 0.1 eV.", "A metal's distant couplings converge slowly. In our test on 142 metals of up to 16 atoms, by the force theorem, a k-mesh 1.5 times as fine, with the couplings faded out by 36 Å, changed the mean-field temperature by a median 1%. It changed those stiffnesses and magnon speeds that we would give as values by a median 3%, and one in ten by over 14%, and it reversed the order's stability against small turns in 9 of the metals."]}, "run_times": {"this_property": ["r²SCAN single point (3 atoms, 288 k-points, spin-polarised, light settings): 9 s on 4 vCPUs (Intel Xeon).", "r²SCAN single point with exchange couplings (3 atoms, 1,728 k-points, spin-polarised): 10 min on 4 vCPUs (Intel Xeon).", "UppASD, classical Heisenberg Monte Carlo temperature scan with the model's ground state and spin waves (1 spin and 570 couplings per cell, supercells of some thousands of spins): 4.3 min on 4 vCPUs (AMD EPYC).", "Together these used 58 vCPU-minutes."]}}